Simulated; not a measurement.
{"material": "amorphous SiO₂/largely crystalline HfO₂ with an oxide layer of 75% Zr and 25% B", "family": "dipole layers between amorphous silica and largely crystalline hafnia", "design": {"dopant": "B", "codopant": "Zr", "share": 75}, "added_cations_1e14_per_cm2": {"B": 1.81, "Zr": 5.44}, "method": "Learned potentials made this structure. NEP89 quenched the two films, and PET-MAD relaxed them, and then, with every mass set to 25 u, melted the middle of the stack at 5000 K, held it at 3200 K for 4.5 ps, cooled it to 1400 K in 9 ps and then to 100 K, and relaxed it. r²SCAN at 500 eV (PAW, Γ point, dipole correction) then relaxed it for up to 12 steps, towards 0.12 eV/Å. Atoms tagged 0 stayed where the potentials put them, and those tagged 2 moved as one body. The undoped stacks' and crystalline oxides' values were calculated beforehand in the DFT code, with the same PAW files. A threshold shift is the vacuum step of a blank, which is the same stack with a layer of HfO₂, less this stack's.", "check_against_measurements": "This method missed its check: for six elements, differences between mean shifts were 0.32 V off, where 0.25 was allowed and predicting no change gives 0.44. That supports a large change's direction, and not its size. The other quantities are unchecked. No measured shift was compared for B. No measured shift was compared for Zr.", "limits": "There is no silicon channel, gate metal or fixed charge, and the layer was put at the interface by hand. The potentials have no explicit long-range electrostatics. PET-MAD's energies favour large dipoles more than r²SCAN's do, so it probably exaggerates differences between layers. The slab's free faces can set its gap. The melt's height is fixed by an assumed volume for each oxide, which the added thickness mostly repeats.", "note": "This is one small glass. Its step scatters from glass to glass by 0.6 to 1.2 V, depending on the layer, so only the mean of many is a prediction. A state's shares are as the DFT code divides it among the atoms, and another division would give other shares.", "zero_of_the_shifts": "The blank only adds HfO₂ to HfO₂, which should shift nothing, yet its vacuum step lies 0.26 ± 0.05 V from that of the stack with no layer, for an unknown cause. So the zero of these shifts is unsure by about that much, and those from the blank were mostly more negative than the measured ones. This layer's mean shift is negative from the blank and positive from the stack with no layer, so the calculation doesn't show which way it moves a threshold.", "threshold_shift_of_all_cells_V": {"mean": -0.106, "standard_error": 0.074, "cells": 128, "mean_from_the_stack_with_no_layer": 0.158}, "r2SCAN": {"vacuum_step_hafnia_less_silica_eV": -2.106, "slab_gap_eV": 4.285, "highest_filled_state_shares": {"O": 0.94, "Si": 0.01, "Hf": 0.01, "Zr": 0.04, "B": 0.0}, "lowest_empty_state_shares": {"O": 0.39, "Si": 0.0, "Hf": 0.52, "Zr": 0.09, "B": 0.0}, "threshold_shift_V": 0.446, "largest_force_left_eV_per_angstrom": 0.174, "dopants": {"B": {"effective_coordination_number": 2.96, "oxygen_bond_angstrom": 1.376, "share_of_its_oxygens_on_Si": 0.2, "share_of_its_oxygens_on_Hf": 0.4}, "Zr": {"effective_coordination_number": 5.12, "oxygen_bond_angstrom": 2.057, "share_of_its_oxygens_on_Si": 0.15, "share_of_its_oxygens_on_Hf": 0.73}}, "Si_O_Si_bridges": 45, "oxygens_on_one_Si": 6, "O_O_bonds": 0}, "structure_from_the_learned_potentials": {"cell_angstrom": [10.5, 10.5, 29.0], "elements": "O O O O O O Si O O O O Si O Si O O O O O O Si Si O O O Si O O Si Si O O Si O O O Si Si O O O Si O Si O Si O O O O O Si Si Si O O Si Si O Si O Si O Si O O O Si O O O Si O Hf Hf O O Hf O Hf Hf O O Hf O O Hf O O O O O Hf Hf Hf O O O O O O Hf O Hf O O O Hf O Hf O Hf Hf Hf O O Hf O O O O O O Hf O O O O O O O O Hf O O O Hf Hf O O Hf Hf O O Zr O Zr Zr Zr Zr Zr O O O O O O O O O O O O B O O B", "tags": "01110010100100101010101110010100001011001011010001100111001001001101110112221122112222222111111122212222122211122111112121111222112112212122211111111111111111111111111", "positions_angstrom": [[5.513, 0.102, 5.533], [9.892, 0.523, 9.832], [10.278, 6.282, 12.187], [6.169, 7.142, 10.356], [1.048, 9.253, 6.296], [4.401, 6.578, 8.421], [4.292, 3.806, 9.626], [0.268, 1.223, 5.491], [5.48, 1.217, 12.559], [9.171, 1.807, 7.478], [7.974, 6.078, 5.363], [4.682, 2.641, 12.424], [6.774, 4.021, 6.342], [9.333, 6.546, 8.105], [7.935, 0.571, 12.192], [2.059, 8.61, 8.61], [9.818, 8.768, 11.124], [5.366, 3.629, 8.423], [9.34, 6.616, 9.711], [2.837, 3.448, 8.983], [5.08, 7.722, 9.342], [8.251, 4.642, 6.142], [4.019, 5.21, 10.436], [8.002, 7.152, 12.062], [5.295, 4.015, 13.111], [6.03, 10.327, 8.547], [4.247, 4.987, 6.379], [6.322, 0.23, 10.085], [10.263, 1.562, 8.63], [2.446, 8.505, 10.152], [8.074, 7.434, 7.55], [4.642, 2.486, 6.124], [9.298, 1.867, 5.858], [9.106, 3.44, 5.42], [0.232, 0.488, 12.384], [2.879, 0.58, 6.032], [6.46, 0.179, 11.726], [2.662, 5.655, 11.249], [4.71, 0.629, 8.006], [7.489, 8.835, 5.436], [3.23, 2.586, 13.113], [4.408, 0.924, 6.416], [2.054, 7.072, 10.777], [1.877, 1.613, 12.917], [7.22, 0.104, 7.493], [4.628, 5.474, 13.44], [5.75, 8.758, 8.31], [9.016, 5.047, 7.531], [2.831, 7.26, 6.476], [1.77, 2.0, 11.25], [1.694, 9.742, 10.812], [1.318, 0.357, 6.412], [1.547, 7.996, 7.202], [1.623, 3.177, 10.126], [3.148, 5.685, 12.785], [1.523, 4.554, 10.967], [7.268, 7.373, 6.117], [4.265, 6.544, 6.799], [6.163, 9.136, 12.17], [5.257, 3.793, 6.811], [1.049, 0.831, 7.949], [6.45, 7.568, 11.898], [5.643, 7.14, 6.157], [7.098, 10.354, 5.881], [4.71, 2.798, 10.805], [4.05, 8.589, 10.254], [0.276, 7.023, 7.485], [0.133, 10.152, 10.996], [5.58, 6.678, 12.908], [0.257, 2.951, 9.29], [8.124, 0.929, 5.219], [9.412, 7.212, 11.222], [2.321, 2.092, 19.63], [0.458, 1.943, 23.35], [0.459, 7.198, 23.348], [5.711, 3.096, 23.772], [7.551, 7.746, 18.337], [5.668, 3.596, 18.447], [9.212, 8.348, 23.773], [9.209, 9.783, 22.244], [0.363, 1.15, 19.615], [5.998, 7.952, 16.425], [2.204, 8.346, 23.774], [7.458, 7.2, 23.353], [7.458, 0.694, 21.764], [3.958, 0.694, 21.761], [2.209, 4.532, 22.251], [5.709, 8.348, 23.781], [9.209, 5.906, 23.722], [5.73, 4.768, 20.131], [9.114, 2.173, 19.794], [2.321, 7.319, 19.918], [5.774, 8.801, 18.457], [2.38, 8.699, 18.445], [7.426, 1.066, 19.632], [4.004, 10.012, 18.12], [7.462, 3.42, 21.957], [3.959, 5.945, 21.766], [0.462, 5.937, 21.769], [7.41, 10.194, 18.166], [0.46, 3.411, 21.959], [3.958, 7.196, 23.353], [5.706, 0.656, 23.718], [2.208, 9.781, 22.243], [7.925, 5.868, 14.746], [0.458, 8.661, 21.95], [2.211, 5.904, 23.723], [5.71, 4.537, 22.247], [9.321, 0.715, 15.172], [3.953, 0.866, 19.628], [9.272, 10.158, 20.082], [5.708, 9.784, 22.249], [9.212, 4.534, 22.25], [7.561, 6.249, 19.721], [5.681, 10.065, 20.118], [1.24, 5.434, 17.907], [0.182, 1.745, 16.134], [7.344, 2.536, 18.047], [2.207, 3.093, 23.779], [9.306, 5.771, 17.517], [3.959, 3.419, 21.962], [0.122, 0.18, 17.817], [2.212, 4.768, 20.134], [4.008, 6.147, 19.679], [2.218, 2.356, 16.495], [9.208, 0.653, 23.717], [3.96, 8.668, 21.964], [0.458, 0.687, 21.765], [9.239, 7.433, 20.0], [9.223, 4.86, 20.006], [7.458, 5.946, 21.769], [2.129, 7.948, 16.436], [9.19, 8.999, 18.394], [9.209, 3.096, 23.776], [5.707, 5.906, 23.721], [5.589, 2.105, 19.841], [7.459, 1.95, 23.346], [0.439, 6.291, 19.69], [7.458, 8.668, 21.962], [2.207, 0.651, 23.715], [3.958, 1.946, 23.347], [7.683, 6.697, 16.466], [2.149, 10.082, 20.004], [4.049, 7.518, 18.034], [9.427, 5.203, 13.641], [0.369, 2.777, 18.209], [0.413, 6.737, 16.461], [4.096, 7.614, 15.803], [9.241, 1.482, 13.373], [9.008, 3.727, 18.081], [2.263, 3.676, 18.299], [4.4, 5.822, 15.012], [0.475, 7.975, 18.383], [0.8, 2.148, 14.078], [2.577, 0.238, 13.553], [5.714, 7.321, 19.904], [8.963, 3.405, 13.064], [3.95, 9.214, 14.697], [9.465, 3.253, 16.189], [6.989, 5.148, 17.917], [9.249, 8.034, 16.381], [4.015, 4.789, 18.136], [3.879, 0.903, 15.547], [3.455, 10.476, 14.559], [0.403, 5.61, 14.905], [4.225, 2.206, 17.607], [3.468, 1.789, 16.472]]}, "structure_after_r2SCAN": {"cell_angstrom": [10.5, 10.5, 29.0], "elements": "O O O O O O Si O O O O Si O Si O O O O O O Si Si O O O Si O O Si Si O O Si O O O Si Si O O O Si O Si O Si O O O O O Si Si Si O O Si Si O Si O Si O Si O O O Si O O O Si O Hf Hf O O Hf O Hf Hf O O Hf O O Hf O O O O O Hf Hf Hf O O O O O O Hf O Hf O O O Hf O Hf O Hf Hf Hf O O Hf O O O O O O Hf O O O O O O O O Hf O O O Hf Hf O O Hf Hf O O Zr O Zr Zr Zr Zr Zr O O O O O O O O O O O O B O O B", "tags": "01110010100100101010101110010100001011001011010001100111001001001101110112221122112222222111111122212222122211122111112121111222112112212122211111111111111111111111111", "positions_angstrom": [[5.513, 0.102, 5.533], [9.923, 0.509, 9.838], [10.168, 6.147, 12.193], [6.157, 7.105, 10.358], [1.048, 9.253, 6.296], [4.401, 6.578, 8.421], [4.297, 3.816, 9.607], [0.268, 1.223, 5.491], [5.541, 1.275, 12.541], [9.171, 1.807, 7.478], [7.974, 6.078, 5.363], [4.796, 2.717, 12.367], [6.774, 4.021, 6.342], [9.333, 6.546, 8.105], [7.948, 0.462, 12.2], [2.059, 8.61, 8.61], [9.993, 8.693, 11.099], [5.366, 3.629, 8.423], [9.327, 6.606, 9.71], [2.837, 3.448, 8.983], [5.091, 7.711, 9.335], [8.251, 4.642, 6.142], [4.023, 5.213, 10.42], [8.018, 7.389, 12.011], [5.421, 4.083, 13.05], [6.03, 10.327, 8.547], [4.247, 4.987, 6.379], [6.343, 0.267, 10.067], [10.263, 1.562, 8.63], [2.465, 8.503, 10.147], [8.074, 7.434, 7.55], [4.642, 2.486, 6.124], [9.298, 1.867, 5.858], [9.106, 3.44, 5.42], [0.272, 0.453, 12.372], [2.879, 0.58, 6.032], [6.459, 0.189, 11.7], [2.685, 5.664, 11.247], [4.71, 0.629, 8.006], [7.489, 8.835, 5.436], [3.33, 2.723, 13.023], [4.408, 0.924, 6.416], [2.051, 7.077, 10.793], [2.013, 1.736, 12.82], [7.22, 0.104, 7.493], [4.709, 5.51, 13.406], [5.75, 8.758, 8.31], [9.016, 5.047, 7.531], [2.831, 7.26, 6.476], [1.834, 1.999, 11.185], [1.779, 9.782, 10.795], [1.318, 0.357, 6.412], [1.547, 7.996, 7.202], [1.627, 3.198, 10.099], [3.224, 5.721, 12.767], [1.548, 4.546, 10.995], [7.268, 7.373, 6.117], [4.265, 6.544, 6.799], [6.054, 9.176, 12.11], [5.257, 3.793, 6.811], [1.049, 0.831, 7.949], [6.458, 7.638, 11.861], [5.643, 7.14, 6.157], [7.098, 10.354, 5.881], [4.794, 2.821, 10.76], [4.065, 8.566, 10.252], [0.276, 7.023, 7.485], [0.204, 10.129, 10.98], [5.628, 6.781, 12.954], [0.248, 2.956, 9.296], [8.124, 0.929, 5.219], [9.423, 7.188, 11.23], [2.684, 2.414, 19.263], [0.817, 2.27, 23.002], [0.818, 7.525, 23.0], [6.07, 3.424, 23.424], [7.896, 8.048, 17.992], [6.028, 3.896, 18.099], [9.571, 8.675, 23.425], [9.568, 10.11, 21.896], [0.739, 1.465, 19.289], [6.334, 8.161, 16.068], [2.562, 8.673, 23.426], [7.817, 7.527, 23.005], [7.817, 1.021, 21.416], [4.316, 1.021, 21.414], [2.567, 4.86, 21.904], [6.068, 8.675, 23.433], [9.568, 6.233, 23.374], [6.098, 5.082, 19.785], [9.47, 2.485, 19.442], [2.668, 7.643, 19.573], [6.124, 9.103, 18.105], [2.709, 9.022, 18.104], [7.787, 1.37, 19.275], [4.352, 10.32, 17.803], [7.821, 3.747, 21.609], [4.317, 6.272, 21.418], [0.82, 6.264, 21.421], [7.766, 10.49, 17.825], [0.819, 3.738, 21.611], [4.317, 7.523, 23.005], [6.064, 0.983, 23.37], [2.566, 10.108, 21.895], [8.279, 5.874, 14.582], [0.817, 8.988, 21.602], [2.57, 6.231, 23.375], [6.069, 4.864, 21.899], [9.537, 0.924, 15.19], [4.309, 1.179, 19.293], [9.627, 10.475, 19.731], [6.067, 10.112, 21.901], [9.571, 4.862, 21.903], [7.902, 6.561, 19.377], [6.048, 10.377, 19.767], [1.623, 5.745, 17.572], [0.482, 2.019, 15.89], [7.703, 2.837, 17.702], [2.565, 3.42, 23.432], [9.687, 6.102, 17.247], [4.318, 3.746, 21.614], [0.591, 0.446, 17.529], [2.558, 5.079, 19.786], [4.341, 6.46, 19.332], [2.554, 2.57, 16.182], [9.566, 0.98, 23.369], [4.318, 8.995, 21.616], [0.817, 1.014, 21.417], [9.583, 7.748, 19.66], [9.575, 5.165, 19.678], [7.816, 6.274, 21.421], [2.48, 8.262, 16.107], [9.544, 9.282, 18.059], [9.568, 3.423, 23.429], [6.066, 6.233, 23.373], [5.945, 2.418, 19.496], [7.818, 2.277, 22.998], [0.784, 6.594, 19.328], [7.816, 8.995, 21.614], [2.566, 0.978, 23.367], [4.316, 2.273, 23.0], [8.049, 6.988, 16.133], [2.512, 10.406, 19.684], [4.385, 7.824, 17.688], [9.769, 4.932, 13.726], [0.698, 3.079, 17.852], [0.782, 7.046, 16.104], [4.422, 7.789, 15.486], [9.275, 1.422, 13.299], [9.346, 4.058, 17.762], [2.611, 3.991, 17.924], [4.511, 5.849, 14.984], [0.822, 8.267, 18.042], [0.893, 2.369, 13.865], [2.657, 0.384, 13.527], [6.055, 7.638, 19.55], [8.948, 3.3, 12.954], [4.282, 9.415, 14.399], [9.815, 3.629, 15.823], [7.37, 5.438, 17.593], [9.59, 8.316, 16.019], [4.369, 5.078, 17.826], [4.23, 1.091, 15.286], [3.72, 10.648, 14.363], [0.851, 5.784, 14.705], [4.596, 2.511, 17.238], [3.813, 2.028, 16.16]]}, "run_times": ["melt and quench of 2 cells with the learned potential PET-MAD, 64 runs (167 atoms): 2,121 to 6,222 s each on 4 vCPUs (AMD EPYC, Intel Xeon).", "r²SCAN relaxation, 128 runs (167 atoms): 126 to 1,137 s each on 16 vCPUs (AMD EPYC, Intel Xeon).", "HSE06 single point, 4 runs (167 atoms): 639 to 1,405 s each on 16 vCPUs (AMD EPYC, Intel Xeon)."]}